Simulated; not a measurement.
{"formula": "AgCu3F7", "space_group": "C2/m", "property": "orbital make-up of the electronic states", "method": {"name": "r²SCAN+U (U = 3 eV on Cu), with Löwdin's projections of the states", "program": "our DFT code", "known_error": "In our tests on eleven compounds of Cr to Ni, VASP's U, which acts on other orbitals than our DFT code's, gave the d states 1 to 9 points more of the valence edge, in one made the lowest empty state another band's, and moved the d states' centre up by up to 0.4 eV and the anion's p down by up to 0.6 in the five where those were compared, while another choice of orbitals often changes a share by 10 to 60% of itself."}, "notes": ["Our DFT code projects the states on free atoms' orbitals, made orthogonal by Löwdin's method, and our own script averages over energy, so counts and shares are approximate.", "A shell's centre is the mean energy of the middle 80% of its filled states, over all its element's atoms, and its marks are the means around their 10% and 90% points. Its count includes its share of the bonds, so a formally empty shell has one too.", "What a shell has below the lowest energy that is counted, as in the 2s bands of N, O and F, is left out, so its count can be short.", "Energies are from the valence-band top, and states are counted down to −12 eV. A shell may have gaps between its marks, so its centre is a mean and needn't be a level. Weight in a distant band can pull a mark far out, and the centre too.", "The U lowers the filled states of the shell that it acts on and raises the empty ones, so these figures depend on its size.", "The shares of the highest filled and the lowest empty state are means over any states that are degenerate with them. Those within 0.3 eV can differ, since a flatter band nearby can outweigh that state.", "The rest of the states lies in shells that aren't named, such as most elements' outer s, or in no orbital, as between the atoms. Most metals' empty p shells aren't projected on, so their neighbours' counts and shares take in part of that weight.", "The remaining notes are on the crystal's structure and ground state.", "In our tests on five chlorides and bromides, the gap in r²SCAN with a U was up to 1.5 eV too narrow. We have tested no fluoride, whose gap may be several eV too narrow.", "r²SCAN+U can choose the wrong magnetic order, or give one to a crystal that really has none.", "Where Cu is beyond divalent, the gap and the moments can be false: r²SCAN with a U gave both to LaCuO₃, whose films are paramagnetic metals (Wang et al., arXiv:2504.07369, 2025)."], "caution": "The crystal's structure or ground state is in some doubt; see the notes after the results.", "structure": {"cell": {"a": 7.627, "b": 7.11, "c": 5.456, "beta": 113.99}, "sites": [["Ag", "2a", 0, 0, 0], ["Cu", "2b", 0, 0.5, 0], ["Cu", "4h", 0, 0.2789, 0.5], ["F", "2c", 0, 0, 0.5], ["F", "4i", 0.341, 0, 0.2663], ["F", "8j", 0.1193, 0.3, 0.2547]], "relaxed_in": "r²SCAN+U (U = 3 eV on Cu)", "starting_structure": "a calculated one from the Alexandria database"}, "values": {"filled_shells": {"Ag 4d": {"electrons_per_atom": 9.9, "centre_eV": -0.72, "lower_mark_eV": -2.3, "upper_mark_eV": -0.2}, "Cu 3d": {"electrons_per_atom": 9.1, "centre_eV": -4.06, "lower_mark_eV": -6.5, "upper_mark_eV": -2.1}, "F 2p": {"electrons_per_atom": 5.7, "centre_eV": -4.18, "lower_mark_eV": -6.3, "upper_mark_eV": -2.1}}, "shares_within_0.3_eV_of_the_valence_band_top_percent": {"Ag 4d": 78, "F 2p": 19, "Cu 3d": 2, "the rest": 1}, "shares_within_0.3_eV_of_the_conduction_band_bottom_percent": {"Cu 3d": 78, "F 2p": 18, "the rest": 3}, "shares_of_the_highest_filled_state_percent": {"Ag 4d": 75, "F 2p": 22, "Cu 3d": 2, "the rest": 1}, "shares_of_the_lowest_empty_state_percent": {"Cu 3d": 78, "F 2p": 15, "Ag 4d": 1, "the rest": 6}}, "ground_state": {"method": "r²SCAN+U", "program": "our DFT code", "energy_above_hull_meV_per_atom": 73, "magnetic_order": "antiferromagnetic"}, "notes_on_the_results": {"notes": ["The remaining notes are on the crystal's structure and ground state.", "The electrons with a U may settle in several states, and this is the lowest that a search found in this cell."]}, "run_times": {"this_property": ["Our DFT code, r²SCAN+U single point with density of states (22 atoms, 75 k-points, 726-point k-mesh for the density of states, spin-polarised): 5.6 min on 16 vCPUs (AMD EPYC)."]}}